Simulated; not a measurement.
{"series": "Impurities in place of the oxide's cation in the middle of the oxide, in a stack of monoclinic HfO₂(010) between Mo(110) electrodes, by the element", "what_changes": "the element", "about": "These values are gathered from the members' own records, and the series may have further members that aren't given here. A pair of members is compared in the methods that have both. The methods disagree on it if two put it in opposite orders, each by more than any stated margin, and it's otherwise too close to tell if one is within that margin. Signs are counted likewise. A percentage is null where the mean size is within the margin. Agreement between methods doesn't show that they're right.", "quantities": [{"quantity": "the formation energy at the electrode's Fermi level, with atoms from their elements, in eV", "methods_and_checks": ["Plane-wave PAW DFT, with waves that fade out about a cutoff of 510 eV and end at 561, a shifted 2×2×1 k-mesh and 0.2 eV of Gaussian smearing, extrapolated to none. The meta-GGA r²SCAN relaxed all the atoms, and so did the screened hybrid HSE06 for a defect that was put over 3.5 Å into the oxide. The other values, with the meta-GGA LAK's and the GGA PBEsol's, are single points on r²SCAN's structures. Each functional's last run had a search for lower electronic states, and a free spin unless a note says otherwise. A hybrid gives the oxide the widest gap of these, and is the least suited to the metal. Against 10 measured barriers for electrons, in stacks with stoichiometric interfaces, HSE06 was 1.34 eV off on average (42% of their size), mostly too low. That failed our check, as it did no better between like cases than predicting no change. Against 8 measured barriers for electrons, in stacks with oxidised interfaces, HSE06 was 0.80 eV off on average (25% of their size), mostly too low. That failed our check, as it did no better between like cases than predicting no change. A defect's shift of the barrier had the measured sign in 9 of 9 cases in HSE06, as a median over sites, though 7 of those medians were under 0.1 eV. No formation energy or size of a shift was checked. The cell is neutral, so any charge on the defect comes from the electrodes, whose Fermi level sets it. Every value is for this cell's 9.4 × 10¹³ defects per cm², with no correction to a lone defect. Inside the oxide that density favours smaller charges, lowers a positive defect's levels and raises a negative one's. No value has vibrations or temperature. The site lies 10.3 Å from the electrode's outer plane at interface 1, in the monoclinic HfO₂, where Hf156 had seven O."], "members": [{"member": "Al", "note": "Its charge state is −1 in HSE06, LAK and r²SCAN.", "HSE06": 2.36, "LAK": 2.26, "r²SCAN": 2.3}, {"member": "La", "note": "Its charge state is −1 in HSE06, LAK and r²SCAN.", "HSE06": 0.93, "LAK": 1.39, "r²SCAN": 1.0}, {"member": "Mo", "note": "Its charge state is −1 in HSE06, LAK and r²SCAN. In r²SCAN charge 0 is only 0.08 eV higher.", "HSE06": 5.55, "LAK": 5.21, "r²SCAN": 5.75}], "agreement": {"margin": 0.05, "all methods": {"on_each_member's_sign": {"agree": 3, "disagree": 0}, "on_each_pair's_order": {"agree": 3, "disagree": 0}}, "LAK against HSE06": {"on_each_member's_sign": {"agree": 3, "disagree": 0}, "on_each_pair's_order": {"agree": 3, "disagree": 0}, "mean_difference": 0.00667, "mean_absolute_difference_as_percent_of_the_mean_size": 10.2, "mean_absolute_difference_in_changes_between_members_as_percent_of_their_mean_size": 17.3}, "r²SCAN against HSE06": {"on_each_member's_sign": {"agree": 3, "disagree": 0}, "on_each_pair's_order": {"agree": 3, "disagree": 0}, "mean_difference": 0.07, "mean_absolute_difference_as_percent_of_the_mean_size": 3.7, "mean_absolute_difference_in_changes_between_members_as_percent_of_their_mean_size": 5.6}}}]}